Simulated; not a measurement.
{"formula": "SrLaMo2O8", "space_group": "I-4", "property": "a calculation that gave no result", "of": {"calculation": "magnetocrystalline anisotropy", "settings": {"functional": "r2SCAN", "self-consistent": false}}, "method": {"name": "magnetocrystalline anisotropy, for the crystal as relaxed in r²SCAN+U (U = 2.7 eV on Mo)", "program": "dft"}, "notes": ["The remaining notes are on the crystal's structure and ground state.", "The gap in r²SCAN+U may be too narrow, but a U on Mo or W can also open a gap in a crystal that is really a metal.", "r²SCAN+U can choose the wrong magnetic order, or give one to a crystal that really has none.", "A U can give moments to a compound with one d electron that really has none, as it does the metal SrVO₃, and VO₂, whose ions really pair."], "structure": {"cell": {"a": 5.398, "c": 11.857}, "sites": [["Sr", "2a", 0, 0, 0], ["La", "2c", 0, 0.5, 0.25], ["Mo", "2b", 0, 0, 0.5], ["Mo", "2d", 0, 0.5, 0.75], ["O", "8g", 0.1452, 0.2345, 0.4184], ["O", "8g", 0.1585, 0.7513, 0.8269]], "relaxed_in": "r²SCAN+U (U = 2.7 eV on Mo)", "starting_structure": "a calculated one from the Alexandria database"}, "ground_state": {"method": "r²SCAN+U", "program": "dft", "energy_above_hull_meV_per_atom": 30, "magnetic_order": "antiferromagnetic"}, "notes_on_the_results": {"notes": ["The anisotropy is not settled, since second variation couldn't be solved, and self-consistent runs alone aren't made for an order of so low a symmetry. The finest k-mesh has 60 points, with a smearing of 0.05 eV."]}, "run_times": {"this_calculation": ["r²SCAN single point with force-theorem magnetic anisotropy, stopped by an error (24 atoms, 30 k-points, spin-polarised): 80 s on 16 vCPUs (AMD EPYC).", "r²SCAN single point, 2 runs (24 atoms, spin-polarised): 26 s (30 k-points) and 36 s (60 k-points) on 16 vCPUs (AMD EPYC).", "pymatgen, Ewald sums of magnetic dipoles: 2 s on 4 vCPUs (AMD EPYC).", "Together these used 38 vCPU-minutes."]}}